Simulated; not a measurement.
{"formula": "LaYP2", "space_group": "R-3m", "property": "band gap", "method": {"name": "HSE06, without phonons or spin–orbit coupling", "program": "dft", "known_error": "In our tests HSE06 closed several narrow gaps, of up to 0.3 eV, and an optical one of 0.75 eV. A zero can also be false where the real crystal has a lower symmetry."}, "structure": {"cell": {"a": 4.143, "c": 20.295}, "sites": [["La", "3a", 0, 0, 0], ["Y", "3b", 0, 0, 0.5], ["P", "6c", 0, 0, 0.2454]], "relaxed_in": "r²SCAN+rVV10", "starting_structure": "a calculated one from the Alexandria database"}, "values": {"band_gap_eV": 0.0}, "ground_state": {"method": "r²SCAN+rVV10", "program": "dft", "energy_above_hull_meV_per_atom": 15, "band_gap_eV": 0.0, "magnetic_order": "none"}, "notes_on_the_results": {"notes": ["The valence and conduction bands overlap, by at least 0.13 eV."]}, "run_times": {"this_property": ["HSE06 single point with band energies (4 atoms, 196 k-points, bands at 1 k-point): 13 s on 16 vCPUs (AMD EPYC)."]}}